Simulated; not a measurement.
{"material": "amorphous Nb₀.₉Hf₀.₁O₂.₄₅ on monolayer MoS₂", "family": "amorphous insulators on monolayer channels", "design": {"channel": "MoS2", "host": "Nb", "guest": "Hf", "share": 0.1, "nitrogen": 0}, "what": "one cell of amorphous Nb₀.₉Hf₀.₁O₂.₄₅", "formula": "Hf3Nb26O71", "method": "Quenched from the melt with the learned potential PET-MAD, which also gave the vibrations, and relaxed with its cell in r²SCAN (our DFT code). The gap with vibrations is from one snapshot, so its difference from the gap at rest is noisy. A gap is at Γ. It passes over one filled level for every 20 anions, and up to as many empty ones that are spread over fewer than ten atoms. The number of empty levels that are passed over is 0 in r²SCAN, 0 in HSE06, and in dielectric-dependent PBE0 0 at rest and 1 in the snapshot. So those four gaps may not all end on the same level. With no empty level passed over in each, and the same filled ones, the gaps would be 3.46, 4.46, 5.00 and 4.73 eV. Our DFT code is version 0.2.0, and VASP is version 6.6.1, in our patched build r10. PET-MAD gives forces in two ways, as the gradient of its energy and by a quicker direct prediction, which needn't agree with it. This cell was quenched with the gradient, and the glasses in the method's own check against measurements with the direct forces. The optical permittivity is from r²SCAN in VASP.", "check_against_measurements": {"summary": "This method failed its check, against 20 barriers for holes by photoemission on MoS₂ and WS₂ of one or more layers. A change of insulator was 1.31 eV off (root mean square), where 0.5 was allowed and predicting no change gives 1.28. The values were 1.0 eV off, and the worst, one each of TiO₂ and ZnO, 2.5 eV. Three changes of channel on silica were 0.95 eV off, against 0.57. Six conduction edges by internal photoemission were from 0.4 eV too low to 1.4 eV too high. These figures are from before hydrogen was tethered to the anions in the melt. The channel's gap, which the barrier for electrons subtracts, is unchecked, as are the density, the permittivity and the bonds.", "properties": {}}, "caveats": ["By our own rule, a cell is partly crystallised if its cations' strongest Bragg peak is over half a perfect crystal's. Glassy ones have 0.15 to 0.4 of it, and some lie between.", "The hybrid's gaps of these glasses can miss those of real films by about 2 eV either way. Silica's is 9.9 eV against a measured 8.9 (Afanas'ev and Stesmans, 2000)."], "quench_ps": 14.1, "partly_crystallised": false, "density_g_cm3": 4.493, "optical_permittivity_zz": 4.439, "gap_ev": {"r2scan": 3.457, "hse06": 4.457, "dielectric_dependent_pbe0": 5.0, "dielectric_dependent_pbe0_with_vibrations": 4.873}, "cations": {"Hf": {"anions_around": 6.0, "median_bond_angstrom": 2.061}, "Nb": {"anions_around": 5.5, "median_bond_angstrom": 1.943}}, "largest_force_left_ev_angstrom": 0.036, "structure_from_learned_potential": {"lattice_angstrom": [[11.515, 0.0, 0.0], [0.0, 11.515, 0.0], [0.0, 0.0, 11.515]], "sites_fractional": [["O", 0.5186, 0.418, 0.7275], ["Nb", 0.4652, 0.4405, 0.3852], ["Nb", 0.1345, 0.8874, 0.8509], ["O", 0.0331, 0.8953, 0.382], ["Nb", 0.2015, 0.9224, 0.416], ["O", 0.2089, 0.0303, 0.8349], ["O", 0.7269, 0.0169, 0.7652], ["Nb", 0.4131, 0.2934, 0.7013], ["O", 0.9993, 0.2105, 0.0069], ["O", 0.8984, 0.4271, 0.4304], ["Nb", 0.1938, 0.3041, 0.282], ["O", 0.4025, 0.7396, 0.0629], ["O", 0.6227, 0.9189, 0.116], ["O", 0.0477, 0.1572, 0.7373], ["O", 0.3319, 0.485, 0.9811], ["Nb", 0.9373, 0.7837, 0.3118], ["O", 0.771, 0.6793, 0.5109], ["O", 0.0124, 0.336, 0.2498], ["Nb", 0.6819, 0.6743, 0.3408], ["O", 0.6545, 0.6593, 0.1897], ["O", 0.0545, 0.6591, 0.3736], ["Nb", 0.9901, 0.5104, 0.3155], ["O", 0.6416, 0.0397, 0.5466], ["O", 0.2229, 0.7799, 0.4752], ["O", 0.8221, 0.7606, 0.7323], ["O", 0.2641, 0.2352, 0.6439], ["O", 0.8502, 0.6389, 0.0215], ["O", 0.1518, 0.2609, 0.4395], ["O", 0.804, 0.3432, 0.1141], ["Nb", 0.9341, 0.9109, 0.0331], ["O", 0.7539, 0.2609, 0.5835], ["O", 0.2531, 0.7799, 0.8728], ["O", 0.5746, 0.0133, 0.3311], ["O", 0.1488, 0.472, 0.3585], ["O", 0.516, 0.8917, 0.6347], ["O", 0.1928, 0.3529, 0.1168], ["Nb", 0.3065, 0.6537, 0.9714], ["O", 0.9969, 0.524, 0.1515], ["Nb", 0.5722, 0.0094, 0.7264], ["O", 0.2078, 0.1453, 0.2396], ["O", 0.4595, 0.2955, 0.0781], ["O", 0.2338, 0.92, 0.2573], ["O", 0.7984, 0.0938, 0.3681], ["Nb", 0.1207, 0.1847, 0.5794], ["Nb", 0.5255, 0.9318, 0.4591], ["O", 0.516, 0.9576, 0.8758], ["O", 0.4426, 0.3731, 0.5246], ["Nb", 0.7979, 0.1034, 0.5246], ["Nb", 0.8856, 0.3581, 0.5739], ["O", 0.3858, 0.9708, 0.078], ["Nb", 0.1094, 0.1648, 0.8853], ["O", 0.3843, 0.2701, 0.8569], ["O", 0.9732, 0.7916, 0.1571], ["Nb", 0.4498, 0.569, 0.6986], ["O", 0.1557, 0.0359, 0.5318], ["O", 0.4156, 0.6372, 0.8373], ["Nb", 0.9594, 0.349, 0.0874], ["O", 0.3484, 0.3401, 0.3034], ["O", 0.6022, 0.7407, 0.9617], ["O", 0.6633, 0.165, 0.1397], ["O", 0.8712, 0.0083, 0.1416], ["O", 0.1326, 0.5546, 0.6037], ["Nb", 0.2427, 0.0247, 0.1236], ["Nb", 0.1434, 0.4627, 0.7363], ["O", 0.0189, 0.7723, 0.9338], ["O", 0.6016, 0.5444, 0.4001], ["Hf", 0.7149, 0.025, 0.2265], ["O", 0.1672, 0.6421, 0.0601], ["Nb", 0.6203, 0.3217, 0.1304], ["Nb", 0.7518, 0.6356, 0.6609], ["O", 0.9514, 0.1984, 0.53], ["Hf", 0.8777, 0.9192, 0.7626], ["Nb", 0.6945, 0.6068, 0.9878], ["Nb", 0.016, 0.6107, 0.9942], ["O", 0.3624, 0.561, 0.3667], ["O", 0.1257, 0.9478, 0.0429], ["O", 0.0507, 0.8689, 0.7188], ["O", 0.7119, 0.5729, 0.8373], ["Nb", 0.5146, 0.8698, 0.0159], ["O", 0.582, 0.3592, 0.2769], ["O", 0.8131, 0.881, 0.9395], ["Nb", 0.3175, 0.3247, 0.0037], ["O", 0.2422, 0.1604, 0.0131], ["O", 0.8344, 0.4891, 0.6578], ["O", 0.9868, 0.0008, 0.8904], ["O", 0.5882, 0.643, 0.6518], ["Hf", 0.2204, 0.607, 0.463], ["O", 0.0361, 0.3577, 0.6557], ["O", 0.566, 0.7856, 0.4037], ["O", 0.7852, 0.842, 0.3169], ["O", 0.971, 0.45, 0.956], ["O", 0.3688, 0.9639, 0.4485], ["O", 0.8756, 0.9842, 0.5979], ["O", 0.6266, 0.4649, 0.0403], ["O", 0.5018, 0.1546, 0.6922], ["O", 0.163, 0.3184, 0.8653], ["O", 0.8542, 0.624, 0.3092], ["O", 0.3029, 0.4478, 0.7249], ["O", 0.3538, 0.6199, 0.584], ["O", 0.1134, 0.5742, 0.8496]]}, "structure_after_r2scan": {"lattice_angstrom": [[11.281, -0.015, -0.013], [-0.015, 11.574, 0.082], [-0.013, 0.082, 11.569]], "sites_fractional": [["O", 0.525, 0.4245, 0.7083], ["Nb", 0.4631, 0.437, 0.3824], ["Nb", 0.1421, 0.8881, 0.854], ["O", 0.0256, 0.893, 0.3843], ["Nb", 0.1958, 0.9225, 0.419], ["O", 0.2153, 0.032, 0.8346], ["O", 0.7292, 0.0174, 0.7624], ["Nb", 0.4159, 0.2983, 0.6957], ["O", 0.9973, 0.2082, 0.0011], ["O", 0.8912, 0.4245, 0.4307], ["Nb", 0.1887, 0.3066, 0.2772], ["O", 0.408, 0.7369, 0.0686], ["O", 0.6279, 0.9178, 0.1159], ["O", 0.0454, 0.1544, 0.7351], ["O", 0.3323, 0.4833, 0.9926], ["Nb", 0.9334, 0.7804, 0.3128], ["O", 0.7802, 0.6829, 0.5069], ["O", 0.007, 0.3354, 0.2515], ["Nb", 0.6745, 0.6727, 0.3416], ["O", 0.6391, 0.6594, 0.194], ["O", 0.0465, 0.655, 0.3761], ["Nb", 0.9822, 0.507, 0.3133], ["O", 0.6395, 0.0388, 0.5469], ["O", 0.2183, 0.7782, 0.4729], ["O", 0.8286, 0.7609, 0.7307], ["O", 0.2634, 0.2371, 0.647], ["O", 0.849, 0.6391, 0.0213], ["O", 0.1584, 0.2588, 0.4361], ["O", 0.8095, 0.343, 0.1103], ["Nb", 0.9369, 0.9096, 0.0343], ["O", 0.7526, 0.2572, 0.591], ["O", 0.2635, 0.7827, 0.8804], ["O", 0.5741, 0.0087, 0.3335], ["O", 0.1447, 0.4721, 0.3572], ["O", 0.5088, 0.8953, 0.6391], ["O", 0.1762, 0.3488, 0.1078], ["Nb", 0.3112, 0.6511, 0.9773], ["O", 0.9984, 0.5233, 0.1495], ["Nb", 0.5705, 0.0113, 0.7278], ["O", 0.2117, 0.1498, 0.2351], ["O", 0.461, 0.2908, 0.0776], ["O", 0.2273, 0.925, 0.2604], ["O", 0.8004, 0.0921, 0.3702], ["Nb", 0.12, 0.1856, 0.5766], ["Nb", 0.5229, 0.9289, 0.4629], ["O", 0.5169, 0.9596, 0.8776], ["O", 0.4352, 0.3598, 0.5168], ["Nb", 0.7981, 0.1029, 0.5263], ["Nb", 0.882, 0.359, 0.5772], ["O", 0.3895, 0.9708, 0.0833], ["Nb", 0.1091, 0.1617, 0.8812], ["O", 0.3903, 0.2835, 0.8549], ["O", 0.9741, 0.7896, 0.1595], ["Nb", 0.4527, 0.5752, 0.6983], ["O", 0.1515, 0.0359, 0.5336], ["O", 0.418, 0.6299, 0.8421], ["Nb", 0.9694, 0.3478, 0.0817], ["O", 0.3459, 0.3513, 0.2854], ["O", 0.6045, 0.7429, 0.9581], ["O", 0.6657, 0.1641, 0.1446], ["O", 0.875, 0.0046, 0.1435], ["O", 0.1277, 0.5527, 0.6066], ["Nb", 0.2448, 0.0264, 0.1261], ["Nb", 0.1427, 0.4624, 0.7416], ["O", 0.0228, 0.7727, 0.9362], ["O", 0.6001, 0.54, 0.4074], ["Hf", 0.7165, 0.0226, 0.2299], ["O", 0.1689, 0.6452, 0.065], ["Nb", 0.6252, 0.3208, 0.1305], ["Nb", 0.7558, 0.6406, 0.6561], ["O", 0.9517, 0.2024, 0.526], ["Hf", 0.8825, 0.9196, 0.7623], ["Nb", 0.6921, 0.6049, 0.9817], ["Nb", 0.0176, 0.612, 0.9956], ["O", 0.361, 0.5599, 0.3739], ["O", 0.1278, 0.9491, 0.0425], ["O", 0.0584, 0.8682, 0.7219], ["O", 0.7102, 0.5717, 0.8339], ["Nb", 0.5177, 0.8692, 0.0167], ["O", 0.5862, 0.3611, 0.2749], ["O", 0.8151, 0.8816, 0.9388], ["Nb", 0.3184, 0.3217, 0.0014], ["O", 0.2448, 0.1599, 0.0099], ["O", 0.8337, 0.4913, 0.6566], ["O", 0.9906, 0.0004, 0.8893], ["O", 0.5903, 0.6577, 0.6524], ["Hf", 0.2141, 0.6061, 0.465], ["O", 0.0346, 0.356, 0.6579], ["O", 0.5598, 0.7821, 0.4107], ["O", 0.7781, 0.8384, 0.3145], ["O", 0.9735, 0.4521, 0.9522], ["O", 0.3643, 0.9654, 0.4501], ["O", 0.8803, 0.9852, 0.5977], ["O", 0.6245, 0.4644, 0.0392], ["O", 0.5033, 0.1586, 0.6954], ["O", 0.1626, 0.3175, 0.8615], ["O", 0.8469, 0.6196, 0.3021], ["O", 0.3041, 0.4496, 0.7231], ["O", 0.3506, 0.623, 0.5873], ["O", 0.1232, 0.5767, 0.854]]}, "run_times": ["r²SCAN and HSE06 on the channel in our DFT code, 2 runs (3 to 12 atoms): 8 to 30 s each on 16 vCPUs (AMD EPYC, Intel Xeon).", "melt and quench of the film with PET-MAD, 16 runs (119 atoms): 1,902 to 2,332 s each on 4 vCPUs (AMD EPYC).", "relaxation of the sheet on the film with PET-MAD and D3, 16 runs (155 atoms): 272 to 881 s each on 4 vCPUs (AMD EPYC, Intel Xeon).", "r²SCAN+rVV10 relaxation of the stack in our DFT code, 16 runs (155 atoms): 71 to 237 s each on 16 vCPUs (AMD EPYC, Intel Xeon).", "melt, quench and vibrations of the glass with PET-MAD, on its energy's gradient, 6 runs (100 atoms): 2,597 to 3,628 s each on 4 vCPUs (AMD EPYC, Intel Xeon).", "r²SCAN relaxation of the glass in our DFT code, 6 runs (100 atoms): 145 to 1,783 s each on 16 vCPUs (AMD EPYC, Intel Xeon).", "levels of the glass in our DFT code, once with HSE06 and twice with dielectric-dependent PBE0, 6 runs (100 atoms): 257 to 800 s each on 16 vCPUs (AMD EPYC, Intel Xeon)."]}